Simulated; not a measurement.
{"formula": "Ba3Ge2Bi", "space_group": "Pmc2_1", "property": "relaxed structure and formation energy", "method": {"name": "r²SCAN", "program": "dft", "known_error": "On alloys and other crystals with few anions or none in our tests, it missed measured formation enthalpies by 0.05 eV per atom and volumes by 1.5% on average. Its competing phases and elements may have used any of our builds. Put on one zero, their energies agreed within 0.13 meV per atom in nine of ten, but about one magnetic run in fifty ended in another state."}, "notes": ["A learned potential took the relaxation's first steps, and DFT finished it. No distortion of lower symmetry was looked for, except any that an order of spins or orbitals brings, so the crystal may be unstable against one.", "The hull is built from a list of measured and predicted phases of these elements, in the same method. Most of those were relaxed by a learned potential and then loosely by DFT, which in a few left the potential's cell as it was.", "Without spin–orbit coupling, which lowers free atoms of Tl, Pb, Bi and Po, the cohesive energy is too high.", "The states at the Fermi level are averaged over about 0.1 eV.", "A label such as Ba1 counts that element's sites, in the structure's order.", "The formation energy is relative to bcc Ba, diamond Ge and rhombohedral Bi.", "Our list of phases has no other structure of this formula, so none was compared."], "values": {"formation_energy_eV_per_atom": -0.825, "energy_above_hull_meV_per_atom": 66, "cohesive_energy_eV_per_atom": 3.52, "band_gap_eV": 0.0, "states_at_fermi_level_per_eV_per_atom": 0.46, "unenhanced_sommerfeld_coefficient_mJ_per_K2_per_mol_of_atoms": 1.09, "density_g_per_cm3": 5.62, "volume_Å3_per_atom": 37.75, "magnetic_order": "none", "formation_energy_with_spin_orbit_eV_per_atom": -0.829, "band_gap_with_spin_orbit_eV": 0.0, "states_at_fermi_level_with_spin_orbit_per_eV_per_atom": 0.44, "dimensions_of_bonding": 3, "is_polar": true, "nearest_neighbours_Å": {"Ge–Ge": 2.58, "Ba–Ge": 3.35, "Ba–Bi": 3.59}, "neighbours": {"Ba1": "3 Ge (2 at 3.46 and 1 at 3.82 Å), 4 Bi (2 at 3.71 and 2 at 3.72 Å) and 6 Ba at 4.17 to 4.46 Å", "Ba2": "4 Ge (2 at 3.35, 1 at 3.64 and 1 at 3.71 Å), 2 Bi at 3.68 Å and 8 Ba at 4.17 to 4.48 Å", "Ba3": "6 Ge (2 at 3.41, 2 at 3.43 and 2 at 3.45 Å), 1 Bi at 3.59 Å and 2 Ba at 4.17 Å", "Ge1": "2 Ge at 2.58 Å (108° apart) and 7 Ba at 3.41 to 3.82 Å", "Ge2": "2 Ge at 2.58 Å (108° apart) and 6 Ba (2 at 3.35, 2 at 3.45 and 2 at 3.46 Å)", "Bi": "7 Ba at 3.59 to 3.72 Å"}, "lowest_mixture_of_other_formulas": [{"formula": "Ba3Ge4", "space_group": "P4_2/mnm", "share_of_atoms": 0.583, "formation_energy_eV_per_atom": -0.687, "structure_is_from": "the Materials Project"}, {"formula": "Ba3Bi2", "space_group": "I-42d", "share_of_atoms": 0.417, "formation_energy_eV_per_atom": -1.177, "structure_is_by_analogy": true}], "energy_above_that_mixture_meV_per_atom": 66}, "structure": {"cell": {"a": 4.173, "b": 11.406, "c": 9.517}, "sites": [["Ba", "2a", 0, 0.1128, 0], ["Ba", "2a", 0, 0.2733, 0.4239], ["Ba", "2b", 0.5, 0.4076, 0.8079], ["Ge", "2a", 0, 0.4391, 0.089], ["Ge", "2b", 0.5, 0.3179, 0.1544], ["Bi", "2b", 0.5, 0.1124, 0.6782]], "relaxed_in": "r²SCAN", "before_relaxation": {"source": "a calculated one from the Alexandria database", "space_group": "Pmc2_1", "cell": {"a": 4.226, "b": 11.439, "c": 9.547}, "sites": [["Ba", "2a", 0, 0.1129, 0], ["Ba", "2a", 0, 0.2711, 0.4264], ["Ba", "2b", 0.5, 0.4068, 0.809], ["Ge", "2a", 0, 0.4402, 0.0908], ["Ge", "2b", 0.5, 0.3168, 0.1558], ["Bi", "2b", 0.5, 0.1113, 0.6799]]}}, "notes_on_the_results": {"notes": ["The values with spin–orbit coupling rest on a further run, with no atom moved. All the others leave it out. The coupling's change in the states at the Fermi level is only rough, above all near a band's edge, since its tetrahedra aren't corrected for the bands' curvature.", "The Ba₃Ge₄ in the mixture lies 2 meV per atom below a measured form, which is in space group Cmmm (COD 1537183).", "No lower state came from starting with parallel or opposed spins."]}, "run_times": {"relaxation_and_ground_state": ["The learned potential PET-MAD, first guess at the structure, which DFT may not use (12 atoms): 13 s on 4 vCPUs (AMD EPYC).", "r²SCAN single point, 5 runs (12 atoms): from 22 s (84 k-points, light settings) to 31 s (20 k-points, spin-polarised) on 4 vCPUs (AMD EPYC), summing to 2.3 min.", "r²SCAN single point, 6 runs (spin-polarised, light settings): from 13 s (12 atoms, 84 k-points) to 21 s (24 atoms, 42 k-points) on 16 vCPUs (AMD EPYC), summing to 1.7 min.", "r²SCAN relaxation, 2 runs (12 atoms): 19 s (216 k-points, 5 steps) and 26 s (84 k-points, 7 steps) on 16 vCPUs (AMD EPYC).", "r²SCAN single point with band energies (12 atoms, 96 k-points, bands at 117 k-points): 28 s on 16 vCPUs (AMD EPYC).", "r²SCAN single point with density of states (12 atoms, 63 k-points, 504-point k-mesh for the density of states): 29 s on 16 vCPUs (AMD EPYC).", "r²SCAN+SOC single point with density of states (12 atoms, 63 k-points, 504-point k-mesh for the density of states): 85 s on 16 vCPUs (AMD EPYC).", "Together these used 87 vCPU-minutes."]}}